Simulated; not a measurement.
{"formula": "ZnGeP2", "space_group": "I-42d", "property": "the band gap in the modified Becke–Johnson potential, a semilocal stand-in for a hybrid", "method": {"name": "the mBJ potential, starting from the crystal as relaxed in r²SCAN", "program": "VASP 6.6.1", "run_in": "mBJ", "in_general": "Tran and Blaha's potential (2009) is made for gaps. It is self-consistent on the ground state's structure and magnetic order, without spin–orbit coupling. In our tests against measured gaps, it erred by 0.2 eV without bias for 29 common s–p semiconductors, where r²SCAN was 0.55 too low. mBJ averaged 0.7 too low for wide-gap insulators, 0.4 for empty d shells and 1.3 for copper(I). Open d shells can be far off. VASP gives the potential and its levels, and our own scripts find the band edges.", "caveats": ["The authors of mBJ fitted its two parameters to the measured band gaps of 23 solids, and this crystal may have been among them."]}, "structure": {"cell": {"a": 5.447, "c": 10.73}, "sites": [["Zn", "4a", 0, 0, 0], ["Ge", "4b", 0, 0, 0.5], ["P", "8d", 0.2542, 0.25, 0.125]], "relaxed_in": "r²SCAN", "starting_structure": "a measured one from the Crystallography Open Database"}, "values": {"band_gap_in_mBJ_in_eV": 1.81, "excess_of_the_least_direct_gap_over_the_band_gap_in_mBJ_in_eV": 0.19}, "notes_on_the_results": {"notes": ["Band gap in mBJ, by VASP, on the structure that r²SCAN gave: 1.81 eV, indirect, from Γ to a point near k = (0.14, 0, 1). The least direct gap is 2.00 eV, at Γ. Here k is in the reciprocal axes of the conventional cell.", "The potential's strength c, which follows from the cell's mean of |∇ρ|/ρ, is 1.22. Becke and Johnson's own potential has c = 1.", "Band gap in r²SCAN itself, by our DFT code in the ground state: 1.43 eV, indirect, from Γ to a point near k = (0.14, 0, 1)."]}, "run_times": {"this_calculation": ["VASP, mBJ ground state and band-edge search (8 atoms, 75 k-points): 57 s on 16 vCPUs (AMD EPYC)."]}}